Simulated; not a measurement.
{"formula": "SrLa4Y3Se8", "space_group": "R-3m", "property": "Bader charges", "method": {"name": "r²SCAN+rVV10, with Bader's analysis of the density", "program": "our DFT code", "known_error": "In our tests on over 100 crystals, our DFT code's and VASP's mean charges of an element differed by 0.01 e in the median, and by about 0.3 e at most, in perchlorates, where our DFT code's match a calculation with all the electrons."}, "notes": ["A Bader charge is not an oxidation state: in a salt it's usually smaller, and in an alloy it also counts how the atoms share the space.", "Our own script averages the atoms' charges, and gives any maximum of the density on a bond between two like atoms of a non-metal or metalloid to those atoms.", "Electrons between the atoms, as in an electride, count as an atom's unless the density has a maximum there."], "structure": {"cell": {"a": 8.393, "c": 20.836}, "sites": [["Sr", "3a", 0, 0, 0], ["La", "3b", 0, 0, 0.5], ["La", "9d", 0.5, 0, 0.5], ["Y", "9e", 0.5, 0, 0], ["Se", "6c", 0, 0, 0.2564], ["Se", "18h", 0.1626, 0.8374, 0.5881]], "relaxed_in": "r²SCAN+rVV10", "starting_structure": "a calculated one from the Alexandria database"}, "values": {"mean_charges_e": {"Sr": 1.38, "La": 1.49, "Y": 1.76, "Se": -1.58}, "mean_basin_volumes_Å3": {"Sr": 17.7, "La": 23.8, "Y": 16.3, "Se": 32.7}}, "ground_state": {"method": "r²SCAN+rVV10", "program": "our DFT code", "energy_above_hull_meV_per_atom": 26, "magnetic_order": "none"}, "run_times": {"this_property": ["Our DFT code, r²SCAN+rVV10 single point with Bader charges (16 atoms, 8×8×8 k-mesh): 46 s on 16 vCPUs (Intel Xeon)."]}}